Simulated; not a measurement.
{"material": "Fm-3m YP(100) on R32 Ni₃Se₂(10-11)", "family": "joints between two conductors", "design": {"substrate": "Ni3Se2", "film": "YP", "fit": 1}, "method": "One abrupt interface between two stoichiometric slabs in vacuum, at 0 K, with the film strained to the substrate. Indices are on the axes of each space group's standard setting. Each crystal was relaxed beforehand in r²SCAN+rVV10 in VASP. The learned potential PET-MAD ranked its faces and endings, and with D3 chose the arrangement, and but for magnetic metals and some other magnets set the film's thinning and inner displacements and each slab's far face, which DFT holds as they are. r²SCAN+rVV10 in our DFT code (PAW, 480 eV, dipole correction) relaxed up to 6 Å on each side of the interface, and the same atoms of each slab alone, for up to three pairs of endings. The values are those of the pair with the highest work of separation less the cost of its two cuts, which is the potential's less what the bare slabs gain in DFT.", "check_against_measurements": {"summary": "The works were compared with published values for 30 pairs. The 6 pairs of solid elements, whose values rest on estimated surface energies, were 0.27 J/m² off (root mean square), but the 24 of a metal on a carbide, nitride or boride, mostly measured as liquid drops and then raised by 28% (the median by which the solid metals' calculated surface energies exceed their liquids' measured surface tensions), were 1.3 J/m² too high on average, and their differences hardly beat predicting none (1.15 against 1.26 J/m²). The work functions of 41 faces, nearly all of elements, were 0.31 eV off, and 0.11 eV too low on average. Works between other compounds, and the distance, are unchecked. About a fifth of the library was added after this comparison: most of its magnets, ordered alloys and semimetals, every crystal of over 24 atoms, and those with Pr, Nd or a noble gas.", "properties": {"work of separation": {"bar": "missed, with an error in a change of 1.18 J/m², against a bar of 0.45 and 1.44 for predicting no change", "least_change_taken_as_resolved": "1.45 J/m²"}, "contact potential": {"bar": "missed, with an error in a change of 0.41 eV, against a bar of 0.30 and 0.82 for predicting no change", "least_change_taken_as_resolved": "0.45 eV"}}}, "warnings": ["Nothing tests how far the two crystals would react in time, or whether this interface could be grown. Other faces, endings or oxygen contents can give very different values."], "caution": "Some of these results are doubtful; see the notes after them.", "substrate": {"formula": "Ni3Se2", "space_group": "R32", "lattice_lengths_A": [5.96, 5.96, 7.173], "face": "(10-11)", "cells_in_the_ending": 1, "outer_planes_before_relaxing": "NiSe, Ni at 1.1 Å, NiSe at 2.1 Å", "on_the_relaxed_bare_face": "each element's outermost atom lies at a depth of 0.0 Å for Se and 0.3 Å for Ni", "bare_work_function_eV": 4.64}, "film": {"formula": "YP", "space_group": "Fm-3m", "lattice_lengths_A": [5.67, 5.67, 5.67], "face": "(100)", "cells_in_the_ending": 1, "outer_planes_before_relaxing": "YP, YP at 2.8 Å", "on_the_relaxed_bare_face": "each element's outermost atom lies at a depth of 0.0 Å for P and 0.1 Å for Y", "note": "The lattice lengths are the unstrained crystal's, and the bare levels the strained film's.", "bare_work_function_eV": 4.03}, "fit": "9 cells of YP(100) on 8 of Ni₃Se₂(10-11), with [01-1] along [10-1-2], in 140.4 Å² and 210 atoms; the film is strained by −0.9% and −2.0% in the plane and +0.5% along its normal", "values": {"work_of_separation_J_per_m2": 0.97, "shortest_distance_across_A": 2.22, "contact_potential_eV": -0.61}, "standard_errors": {}, "definitions": {"work_of_separation_J_per_m2": "The energy to part the interface into two relaxed slabs, with the film still strained.", "shortest_distance_across_A": "The shortest distance between an atom of the substrate and one of the film.", "contact_potential_eV": "The film's work function less the substrate's, on the bare faces that join."}, "search": ["the learned potential PET-MAD, with D3's dispersion, relaxed 32 placings, and has a work of separation of 1.18 J/m² for this one", "Ni₃Se₂ ends, before relaxing and in one cell of its face, in NiSe, Ni at 1.1 Å, NiSe at 2.1 Å", "YP ends, before relaxing and in one cell of its face, in YP, YP at 2.8 Å"], "other_endings": [], "bonding": "shortest distance across 2.22 Å (P–Ni, the film's atom first); contacts within 1.17 times their covalent radii and 0.7 Å of both atoms' shortest: P–Ni 4.3 per nm² at 2.22–2.39 Å, Y–Se 6.4 per nm² at 2.83–3.47 Å, Y–Ni 2.1 per nm² at 2.97–3.62 Å", "structure": {"cell_A": [[8.283, 8.379, 0.0], [-8.477, 8.379, 0.0], [0.0, 0.0, 38.4]], "symbols": "Se Ni Ni Ni Se Se Ni Ni Ni Se Se Ni Ni Ni Se Se Ni Ni Ni Se Se Ni Ni Ni Se Se Ni Ni Ni Se Se Ni Ni Ni Se Se Ni Ni Ni Se Se Ni Ni Ni Se Se Ni Ni Ni Se Se Ni Ni Ni Se Se Ni Ni Ni Se Se Ni Ni Ni Se Se Ni Ni Ni Se Se Ni Ni Ni Se Se Ni Ni Ni Se Se Ni Ni Ni Se Se Ni Ni Ni Se Se Ni Ni Ni Se Se Ni Ni Ni Se Se Ni Ni Ni Se Se Ni Ni Ni Se Se Ni Ni Ni Se Se Ni Ni Ni Se Y P Y P Y P Y P Y P Y P Y P Y P Y P Y P Y P Y P Y P Y P Y P Y P Y P Y P Y P Y P Y P Y P Y P Y P Y P Y P Y P Y P Y P Y P Y P Y P Y P Y P Y P Y P Y P Y P Y P Y P Y P Y P Y P Y P Y P", "substrate_atoms": 120, "positions_from_the_learned_potential_A": [[-3.29, 5.05, 6.93], [-0.04, 7.13, 7.24], [-1.19, 5.08, 8.08], [-3.31, 8.35, 9.17], [-1.25, 7.19, 9.2], [-3.22, 5.23, 11.22], [-0.14, 7.29, 11.25], [-1.15, 5.18, 12.29], [-3.29, 8.32, 13.29], [-1.21, 7.26, 13.37], [-3.26, 5.24, 15.44], [-0.12, 7.29, 15.45], [-1.14, 5.18, 16.45], [-3.26, 4.31, 17.78], [-1.36, 7.23, 17.44], [-3.33, 9.24, 6.93], [-0.09, 11.32, 7.24], [-1.23, 9.27, 8.08], [-3.36, 12.54, 9.17], [-1.3, 11.38, 9.2], [-3.27, 9.42, 11.22], [-0.19, 11.48, 11.25], [-1.19, 9.37, 12.29], [-3.33, 12.53, 13.33], [-1.22, 11.45, 13.38], [-3.23, 9.47, 15.3], [-0.1, 11.48, 15.45], [-1.15, 9.38, 16.51], [-3.3, 8.41, 17.37], [-1.17, 11.48, 17.5], [-7.52, 9.24, 6.93], [-4.28, 11.32, 7.24], [-5.42, 9.27, 8.08], [0.93, 4.16, 9.17], [-5.49, 11.38, 9.2], [1.02, 1.04, 11.22], [-4.38, 11.48, 11.25], [-5.38, 9.37, 12.29], [0.93, 4.14, 13.33], [3.04, 3.08, 13.37], [1.05, 1.08, 15.31], [-4.29, 11.5, 15.47], [-5.36, 9.49, 16.48], [-7.37, 8.38, 17.37], [2.96, 3.24, 17.48], [0.9, 5.05, 6.93], [4.15, 7.13, 7.24], [3.0, 5.08, 8.08], [0.88, 8.35, 9.17], [2.93, 7.19, 9.2], [0.97, 5.23, 11.22], [4.05, 7.29, 11.25], [3.04, 5.18, 12.29], [0.9, 8.34, 13.36], [2.99, 7.27, 13.38], [0.95, 5.22, 15.37], [4.13, 7.31, 15.45], [3.07, 5.2, 16.28], [0.82, 2.35, 18.02], [2.96, 7.17, 17.47], [0.86, 9.24, 6.93], [4.1, 11.32, 7.24], [2.96, 9.27, 8.08], [0.83, 12.54, 9.17], [2.89, 11.38, 9.2], [0.92, 9.42, 11.22], [4.0, 11.48, 11.25], [3.0, 9.37, 12.29], [0.87, 12.52, 13.34], [2.95, 11.43, 13.4], [0.97, 9.36, 15.52], [4.01, 11.5, 15.53], [3.02, 9.34, 16.67], [0.78, 8.06, 17.83], [2.92, 11.55, 17.6], [0.81, 13.43, 6.93], [-4.23, 7.13, 7.24], [2.91, 13.46, 8.08], [-7.5, 8.35, 9.17], [-5.44, 7.19, 9.2], [0.87, 13.61, 11.22], [-4.33, 7.29, 11.25], [2.95, 13.56, 12.29], [-7.48, 8.32, 13.29], [-5.42, 7.25, 13.35], [0.93, 13.6, 15.44], [-4.35, 7.34, 15.38], [2.96, 13.63, 16.56], [0.84, 12.71, 17.78], [-5.32, 7.35, 17.53], [-3.38, 13.43, 6.93], [-0.14, 15.51, 7.24], [-1.28, 13.46, 8.08], [5.07, 8.35, 9.17], [-1.35, 15.57, 9.2], [5.16, 5.23, 11.22], [-0.24, 15.67, 11.25], [-1.24, 13.56, 12.29], [5.09, 8.36, 13.36], [7.15, 7.26, 13.35], [-3.25, 13.61, 15.37], [-0.18, 15.67, 15.36], [-1.21, 13.56, 16.46], [-3.37, 10.79, 17.98], [-1.11, 15.62, 17.49], [5.05, 9.24, 6.93], [0.01, 2.94, 7.24], [7.15, 9.27, 8.08], [-3.26, 4.16, 9.17], [-1.21, 3.0, 9.2], [5.11, 9.42, 11.22], [-0.09, 3.1, 11.25], [7.19, 9.37, 12.29], [-3.25, 4.14, 13.35], [-1.18, 3.07, 13.38], [5.11, 9.39, 15.52], [-0.07, 3.09, 15.48], [7.21, 9.36, 16.54], [5.17, 8.07, 17.8], [-1.27, 3.12, 17.47], [2.96, 7.68, 31.34], [5.75, 7.68, 31.47], [5.75, 7.68, 28.6], [2.95, 7.68, 28.58], [2.95, 7.68, 25.76], [5.75, 7.68, 25.76], [5.74, 7.68, 22.88], [2.95, 7.68, 22.99], [2.96, 7.71, 20.21], [5.7, 7.71, 20.03], [5.72, 10.47, 31.34], [0.23, 2.09, 31.47], [0.23, 2.09, 28.6], [5.71, 10.47, 28.58], [5.72, 10.47, 25.76], [0.22, 2.09, 25.76], [0.23, 2.09, 22.9], [5.73, 10.47, 22.89], [5.68, 10.47, 20.04], [0.26, 2.06, 20.13], [0.19, 4.88, 31.34], [2.99, 4.89, 31.47], [2.99, 4.88, 28.6], [0.19, 4.89, 28.58], [0.19, 4.88, 25.76], [2.99, 4.88, 25.76], [2.99, 4.88, 22.94], [0.17, 4.89, 22.86], [0.23, 4.88, 20.04], [2.98, 4.92, 20.24], [-2.7, 13.26, 31.34], [0.1, 13.26, 31.47], [0.1, 13.26, 28.6], [-2.7, 13.26, 28.58], [-2.7, 13.26, 25.76], [0.1, 13.26, 25.76], [0.11, 13.25, 22.85], [-2.68, 13.27, 22.85], [-2.74, 13.26, 20.02], [0.15, 13.26, 19.98], [0.07, 16.06, 31.34], [-5.42, 7.68, 31.47], [-5.42, 7.68, 28.6], [0.06, 16.06, 28.58], [0.06, 16.06, 25.76], [-5.43, 7.68, 25.76], [-5.43, 7.67, 22.99], [0.04, 16.05, 22.93], [0.1, 16.04, 20.14], [-5.43, 7.66, 20.33], [-5.46, 10.47, 31.34], [-2.66, 10.47, 31.47], [-2.66, 10.47, 28.6], [-5.46, 10.47, 28.58], [-5.46, 10.47, 25.76], [-2.66, 10.47, 25.76], [-2.67, 10.47, 22.88], [-5.46, 10.47, 22.96], [-5.47, 10.46, 20.15], [-2.72, 10.44, 20.08], [0.13, 10.47, 31.34], [2.92, 10.47, 31.47], [2.92, 10.47, 28.6], [0.13, 10.47, 28.58], [0.13, 10.47, 25.76], [2.92, 10.47, 25.76], [2.92, 10.48, 22.98], [0.11, 10.47, 22.89], [0.16, 10.48, 20.02], [2.92, 10.44, 20.32], [2.89, 13.26, 31.34], [-2.6, 4.89, 31.47], [-2.6, 4.88, 28.6], [2.89, 13.26, 28.58], [2.89, 13.26, 25.76], [-2.6, 4.88, 25.76], [-2.61, 4.87, 22.85], [2.89, 13.26, 22.94], [2.9, 13.23, 20.09], [-2.64, 4.88, 19.98], [-2.63, 7.68, 31.34], [0.16, 7.68, 31.47], [0.16, 7.68, 28.6], [-2.63, 7.68, 28.58], [-2.63, 7.68, 25.76], [0.16, 7.68, 25.76], [0.17, 7.69, 22.88], [-2.61, 7.67, 22.92], [-2.67, 7.65, 20.13], [0.22, 7.71, 20.04]], "relaxed_positions_A": [[-3.29, 5.05, 6.93], [-0.04, 7.13, 7.24], [-1.19, 5.08, 8.08], [-3.31, 8.35, 9.17], [-1.25, 7.19, 9.2], [-3.22, 5.23, 11.22], [-0.14, 7.29, 11.25], [-1.15, 5.18, 12.29], [-3.29, 8.32, 13.29], [-1.21, 7.26, 13.37], [-3.26, 5.22, 15.43], [-0.12, 7.33, 15.45], [-1.15, 5.21, 16.4], [-3.26, 4.26, 17.76], [-1.33, 7.24, 17.43], [-3.33, 9.24, 6.93], [-0.09, 11.32, 7.24], [-1.23, 9.27, 8.08], [-3.36, 12.54, 9.17], [-1.3, 11.38, 9.2], [-3.27, 9.42, 11.22], [-0.19, 11.48, 11.25], [-1.19, 9.37, 12.29], [-3.33, 12.54, 13.33], [-1.23, 11.45, 13.37], [-3.23, 9.48, 15.29], [-0.12, 11.51, 15.45], [-1.19, 9.43, 16.52], [-3.29, 8.39, 17.35], [-1.23, 11.55, 17.48], [-7.52, 9.24, 6.93], [-4.28, 11.32, 7.24], [-5.42, 9.27, 8.08], [0.93, 4.16, 9.17], [-5.49, 11.38, 9.2], [1.02, 1.04, 11.22], [-4.38, 11.48, 11.25], [-5.38, 9.37, 12.29], [0.93, 4.16, 13.32], [3.03, 3.08, 13.36], [1.08, 1.1, 15.31], [-4.3, 11.51, 15.44], [-5.33, 9.5, 16.49], [-7.34, 8.39, 17.37], [2.99, 3.25, 17.49], [0.9, 5.05, 6.93], [4.15, 7.13, 7.24], [3.0, 5.08, 8.08], [0.88, 8.35, 9.17], [2.93, 7.19, 9.2], [0.97, 5.23, 11.22], [4.05, 7.29, 11.25], [3.04, 5.18, 12.29], [0.9, 8.36, 13.36], [2.99, 7.28, 13.38], [0.96, 5.23, 15.37], [4.12, 7.34, 15.44], [3.09, 5.22, 16.3], [0.89, 2.31, 18.09], [2.99, 7.22, 17.47], [0.86, 9.24, 6.93], [4.1, 11.32, 7.24], [2.96, 9.27, 8.08], [0.83, 12.54, 9.17], [2.89, 11.38, 9.2], [0.92, 9.42, 11.22], [4.0, 11.48, 11.25], [3.0, 9.37, 12.29], [0.87, 12.52, 13.34], [2.95, 11.43, 13.4], [0.96, 9.39, 15.53], [4.03, 11.5, 15.51], [3.04, 9.38, 16.63], [0.77, 8.12, 17.79], [2.94, 11.54, 17.59], [0.81, 13.43, 6.93], [-4.23, 7.13, 7.24], [2.91, 13.46, 8.08], [-7.5, 8.35, 9.17], [-5.44, 7.19, 9.2], [0.87, 13.61, 11.22], [-4.33, 7.29, 11.25], [2.95, 13.56, 12.29], [-7.48, 8.34, 13.29], [-5.42, 7.25, 13.35], [0.93, 13.61, 15.43], [-4.32, 7.33, 15.37], [2.96, 13.61, 16.55], [0.84, 12.66, 17.77], [-5.31, 7.33, 17.49], [-3.38, 13.43, 6.93], [-0.14, 15.51, 7.24], [-1.28, 13.46, 8.08], [5.07, 8.35, 9.17], [-1.35, 15.57, 9.2], [5.16, 5.23, 11.22], [-0.24, 15.67, 11.25], [-1.24, 13.56, 12.29], [5.09, 8.37, 13.36], [7.16, 7.27, 13.36], [-3.26, 13.63, 15.38], [-0.15, 15.72, 15.36], [-1.17, 13.61, 16.42], [-3.37, 10.72, 18.03], [-1.1, 15.66, 17.48], [5.05, 9.24, 6.93], [0.01, 2.94, 7.24], [7.15, 9.27, 8.08], [-3.26, 4.16, 9.17], [-1.21, 3.0, 9.2], [5.11, 9.42, 11.22], [-0.09, 3.1, 11.25], [7.19, 9.37, 12.29], [-3.26, 4.14, 13.33], [-1.18, 3.07, 13.37], [5.16, 9.4, 15.55], [-0.06, 3.11, 15.44], [7.26, 9.42, 16.58], [5.2, 8.14, 17.8], [-1.16, 3.21, 17.49], [2.94, 7.69, 31.41], [5.74, 7.69, 31.53], [5.74, 7.69, 28.67], [2.94, 7.69, 28.65], [2.94, 7.69, 25.82], [5.74, 7.69, 25.82], [5.73, 7.7, 22.96], [2.94, 7.69, 23.03], [2.95, 7.7, 20.25], [5.7, 7.73, 20.06], [5.71, 10.48, 31.41], [0.22, 2.11, 31.53], [0.22, 2.1, 28.67], [5.7, 10.49, 28.65], [5.7, 10.48, 25.82], [0.21, 2.1, 25.82], [0.21, 2.11, 22.99], [5.72, 10.49, 22.95], [5.67, 10.49, 20.1], [0.25, 2.08, 20.2], [0.18, 4.9, 31.41], [2.98, 4.9, 31.53], [2.98, 4.9, 28.67], [0.18, 4.9, 28.65], [0.18, 4.9, 25.82], [2.98, 4.9, 25.82], [2.98, 4.9, 23.0], [0.16, 4.91, 22.92], [0.21, 4.89, 20.08], [2.96, 4.93, 20.25], [-2.71, 13.28, 31.41], [0.09, 13.28, 31.53], [0.09, 13.28, 28.67], [-2.71, 13.28, 28.65], [-2.71, 13.28, 25.82], [0.09, 13.28, 25.82], [0.09, 13.26, 22.94], [-2.69, 13.28, 22.91], [-2.75, 13.27, 20.08], [0.14, 13.29, 19.97], [0.06, 16.07, 31.41], [-5.43, 7.69, 31.53], [-5.44, 7.69, 28.67], [0.05, 16.07, 28.65], [0.05, 16.07, 25.82], [-5.44, 7.69, 25.82], [-5.43, 7.68, 23.05], [0.04, 16.06, 22.99], [0.09, 16.07, 20.21], [-5.46, 7.69, 20.33], [-5.47, 10.48, 31.41], [-2.67, 10.49, 31.53], [-2.67, 10.48, 28.67], [-5.47, 10.49, 28.65], [-5.47, 10.48, 25.82], [-2.68, 10.48, 25.82], [-2.68, 10.49, 22.97], [-5.47, 10.48, 23.03], [-5.47, 10.48, 20.24], [-2.71, 10.46, 20.15], [0.12, 10.48, 31.41], [2.91, 10.49, 31.53], [2.91, 10.48, 28.67], [0.12, 10.49, 28.65], [0.12, 10.48, 25.82], [2.91, 10.48, 25.82], [2.91, 10.49, 23.03], [0.1, 10.49, 22.94], [0.15, 10.49, 20.08], [2.9, 10.45, 20.31], [2.88, 13.28, 31.41], [-2.61, 4.9, 31.53], [-2.61, 4.9, 28.67], [2.88, 13.28, 28.65], [2.88, 13.28, 25.82], [-2.61, 4.9, 25.82], [-2.62, 4.88, 22.94], [2.88, 13.27, 22.99], [2.89, 13.26, 20.15], [-2.65, 4.9, 19.98], [-2.64, 7.69, 31.41], [0.15, 7.69, 31.53], [0.15, 7.69, 28.67], [-2.64, 7.69, 28.65], [-2.64, 7.69, 25.82], [0.15, 7.69, 25.82], [0.15, 7.7, 22.96], [-2.63, 7.68, 22.97], [-2.69, 7.69, 20.18], [0.2, 7.73, 20.04]], "largest_force_eV_per_A": 0.024}, "notes_on_the_results": {"warnings": ["YP has few states at its Fermi level, which its faces, strain or doping can therefore move, and it's calculated without spin–orbit coupling.", "The joined cell has rearranged, moving an atom of Ni in Ni₃Se₂ by 2.0 Å, and another search could end elsewhere."]}, "run_times": ["structure search with the learned potential PET-MAD and D3 (210 atoms): 240 s on 16 vCPUs (AMD EPYC).", "r²SCAN+rVV10 relaxation of a slab in our DFT code, 3 runs (90 to 210 atoms): 38 to 719 s each on 16 vCPUs (Intel Xeon).", "r²SCAN+rVV10 single point of a slab in our DFT code (210 atoms): 826 s on 60 vCPUs (Intel Xeon).", "r²SCAN+rVV10 single point of a slab in our DFT code, 2 runs (90 to 120 atoms): 262 to 378 s each on 16 vCPUs (Intel Xeon)."]}